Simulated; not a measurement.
{"step": "CH2C(O)CHNCH2O* → CH2C(O)CHNCHO* + H*", "face": "Cu(111)", "about": "Part of a network of reactions for the thermal atomic layer deposition of Cu on itself. The slab was cut from the crystal at rev-vdW-DF2's lattice (a = 3.608 Å), and is 6.2 Å thick, with its lowest 50% of atoms held. In rev-vdW-DF2's tests of this slab with Cl, CO and an adatom, a finer k-mesh than the energies' moved an energy of adsorption by up to 0.02 eV (1.4%), a wider cell (where the site was the same) by 0.03 eV (2.2%), and more held layers by 0.04 eV (3.0%), where the percentages are of those energies' mean size.", "method": "Plane-wave PAW DFT in our DFT code. rev-vdW-DF2 made the structures and vibrations, from starts that learned potentials proposed, and r²SCAN+rVV10, optB88-vdW and RPBE are single points on those structures. optB88-vdW is close kin to rev-vdW-DF2, so their agreement shows little, and RPBE has no dispersion, so it binds large fragments too weakly. A star marks what is adsorbed. Each fragment is alone in its cell on a clean face, where a film that grows is crowded and rough. Energies are electronic, with no zero-point energy unless they say so. The slab is Cu64, with its lowest 32 atoms held, in a cell of 0.90 nm² by 22.5 Å, with a dipole correction. Its k-mesh is 2×2 shifted for structures and 4×4 shifted for energies, which are extrapolated from a Gaussian smearing of 0.2 eV. Each energy had a search for lower electronic states. rev-vdW-DF2's also tested for a magnet, and the other methods have spin only where it found one. Wavenumbers are with the slab held still, so by the reduced mass the stretch of a bond to one of its atoms is too low, by up to about half where that atom is much the lighter. Reactants and products are each at their lowest found, and apart, from runs that aren't among those timed here. Atoms count as bonded within 1.22 times the sum of their covalent radii plus 0.1 Å, and hollows of different stacking aren't told apart.", "search": "The learned potential PET-MAD began 18 scans and 40 guesses with the bonds half made, and refined the lowest, which it also tried at 24 other places. Another learned potential climbed from 32 copies of the lowest tops. DFT tried 4 of the lowest paths, and a lower one may exist. Moves between sites and conformers are taken to be faster than the step. One calculator jumped between all these structures, which is the likely cause of any warning on its trajectory's energy.", "known_errors": ["Against 15 barriers of small molecules on Ru, Rh, Ir and NiAl, derived from measurements (three are those of functionals that match molecular beams, one of them RPBE), the mean absolute error was 0.41 eV (46% of the mean size) in rev-vdW-DF2, 0.50 (55%) in r²SCAN+rVV10, 0.35 (39%) in optB88-vdW and 0.16 (18%) in RPBE. On average rev-vdW-DF2 put the 7 from the gas 0.56 eV (77%) too low, the 5 splittings on the surface 0.29 eV (31%) too low and the 3 recombinations 0.28 eV (22%) too high. In rev-vdW-DF2, 29 differences between them of over 0.2 eV (0.87 on average) were 58% off, and 86% had the right sign. So rev-vdW-DF2 missed our pass mark (0.2 eV and 25%, with differences under 50% off and 85% right in sign). RPBE met it. Trends between faces are barely tested. No measured case had a halogen, a precursor or a large ligand, or was on Mo or a silicide.", "A random 162 steps were searched again on PET-MAD alone, about three times as hard and from another seed. In rev-vdW-DF2 its top was over 0.1 eV lower (about 14% of a typical barrier) in 24, and that much higher in 11. Only 10 of the lower ones were converged saddles that lead to the products, and those were at most 0.5 eV lower.", "As a test of the program alone, VASP made r²SCAN+rVV10 single points on the same structures for 1099 steps of smaller fragments without spin. Its barriers differed from our DFT code's by a mean 0.004 eV (0.6% of their mean size), and by at most 0.03."], "outcome": "The top is a saddle that was converged on DFT's forces, with a negative curvature along its mode. DFT relaxations from its two sides gave the structures before and after it. Those could stop at 0.05 eV/Å, so either may be a shelf and no true minimum.", "top_above_the_reactants_eV": {"rev-vdW-DF2": 0.94, "r²SCAN+rVV10": 0.89, "optB88-vdW": 1.07, "RPBE": 1.21, "range": "0.32 eV, 31% of their mean size (0.18 eV without RPBE)"}, "reaction_energy_eV": {"rev-vdW-DF2": -0.04, "r²SCAN+rVV10": -0.18, "optB88-vdW": 0.09, "RPBE": 0.18, "range": "0.36 eV, 294% of their mean size (0.27 eV without RPBE)", "signs": "differ"}, "rates": {"about": "By transition-state theory, at kT/h over the highest in free energy of the top and the two sides, with no tunnelling, diffusion or count of equivalent paths. Where two fragments meet, a constant is per site, and is to be multiplied by both coverages. The adsorbate's atoms vibrate harmonically on a rigid slab, with imaginary modes and those under 50 cm⁻¹ raised to that, which understates the entropy of what is loosely bound.", "°C": [200, 300, 400], "forward": {"rev-vdW-DF2_zero_point_change_to_the_top_eV": -0.21, "rev-vdW-DF2_prefactor_over_the_top_at_300_°C_per_s": "2.8e+12", "log10_rate_constant_per_s": {"rev-vdW-DF2": [4.5, 6.0, 7.0], "r²SCAN+rVV10": [5.1, 6.4, 7.4], "optB88-vdW": [3.2, 4.8, 6.0], "RPBE": [1.7, 3.6, 5.0], "range": [3.4, 2.8, 2.4], "range_without_RPBE": [1.9, 1.6, 1.4]}}, "backward": {"rev-vdW-DF2_zero_point_change_to_the_top_eV": -0.03, "rev-vdW-DF2_prefactor_over_the_top_at_300_°C_per_s": "5.0e+12", "log10_rate_constant_per_s": {"rev-vdW-DF2": [2.5, 4.3, 5.6], "r²SCAN+rVV10": [1.5, 3.5, 4.9], "optB88-vdW": [2.5, 4.3, 5.6], "RPBE": [2.0, 3.9, 5.2], "range": [1.0, 0.8, 0.7], "range_without_RPBE": [1.0, 0.8, 0.7]}}}, "in_rev-vdW-DF2": {"apart": {"CH2C(O)CHNCH2O*": "O to 3 Cu; N to 1 Cu; O to 2 Cu", "CH2C(O)CHNCHO*": "C to 1 Cu (×2); O to 1 Cu (×2); N to 2 Cu", "H*": "H to 3 Cu"}, "along_the_path": {"before": {"eV_against_the_top_on_the_structures_mesh": -0.68, "parting_C9–H10_Å": 1.11, "bonded": "C to 1 Cu (×2); O to 1 Cu; N to 1 Cu; O to 2 Cu"}, "top": {"eV_against_the_top_on_the_structures_mesh": 0.0, "parting_C9–H10_Å": 1.57, "bonded": "C to 1 Cu (×2); O to 1 Cu (×2); N to 1 Cu; H to 1 Cu"}, "after": {"eV_against_the_top_on_the_structures_mesh": -0.94, "parting_C9–H10_Å": 3.25, "bonded": "C to 1 Cu (×2); O to 1 Cu (×2); N to 1 Cu; H to 3 Cu"}}, "at_the_top": {"bonds_to_the_slab_Å": {"C1–Cu(s)": [2.1], "O5–Cu(s)": [1.96], "C6–Cu(s)": [2.18], "N8–Cu(s)": [2.01], "H10–Cu(s)": [1.63], "O12–Cu(s)": [1.98]}, "own_bonds_Å": {"C1–C4": 1.44, "C4–O5": 1.29, "C4–C6": 1.47, "C6–N8": 1.36, "N8–C9": 1.41, "C9–O12": 1.3}, "bader_charge_e": -1.29, "bader_charges_e": {"C1": -0.17, "C4": 0.72, "O5": -1.11, "C6": 0.33, "N8": -1.05, "C9": 1.06, "O12": -1.11}, "work_function_eV": {"clean": 5.02, "with_it": 4.72}, "d_band_centre_of_the_bonded_atoms_when_clean_eV": -2.44, "largest_move_of_a_slab_atom_Å": 0.16, "wavenumbers_cm-1": "956i 80 92 98 168 244 286 309 311 329 361 420 472 554 615 671 691 773 784 849 912 970 1001 1059 1165 1223 1240 1288 1340 1387 1422 1472 2908 2990 3007 3091", "structure_Å": "C1 0.00 0.00 2.22; H2 -0.07 1.02 2.62; H3 -0.77 -0.69 2.59; C4 1.34 -0.51 2.09; O5 2.35 0.29 1.94; C6 1.58 -1.96 2.08; H7 0.85 -2.60 2.62; N8 2.82 -2.46 1.83; C9 3.11 -3.78 2.23; H10 2.04 -4.65 1.49; H11 2.67 -4.05 3.21; O12 4.28 -4.28 1.97; Cu(s) -0.22 0.24 0.15; Cu(s) 2.50 0.36 -0.02; Cu(s) 1.04 -1.97 -0.03; Cu(s) 3.69 -1.90 0.10; Cu(s) 2.32 -4.24 -0.07; Cu(s) 4.96 -4.15 0.12"}}, "run_times": ["a search for a fragment's poses with the learned potential PET-MAD (76 atoms): 537 s on 16 vCPUs (Intel Xeon).", "a search for a step's saddles with the learned potential PET-MAD (76 atoms): 677 s on 16 vCPUs (AMD EPYC).", "rev-vdW-DF2 search for a saddle and its ends in our DFT code, with the learned potential PET-MAD choosing the steps, 2 runs (76 atoms): 535 to 1,655 s each on 16 vCPUs (AMD EPYC, Intel Xeon).", "rev-vdW-DF2 relaxation of a slab in our DFT code (64 atoms): 33 s on 16 vCPUs (AMD EPYC).", "rev-vdW-DF2 single point on a slab in our DFT code, with a search for lower electronic states, 3 runs (64 to 76 atoms): 61 to 1,277 s each on 16 vCPUs (AMD EPYC, Intel Xeon).", "r²SCAN+rVV10 single point on a slab in our DFT code, with a search for lower electronic states, 2 runs (64 to 76 atoms): 156 to 296 s each on 16 vCPUs (AMD EPYC).", "optB88-vdW single point on a slab in our DFT code, with a search for lower electronic states, 2 runs (64 to 76 atoms): 51 to 72 s each on 16 vCPUs (AMD EPYC).", "RPBE single point on a slab in our DFT code, with a search for lower electronic states, 2 runs (64 to 76 atoms): 42 to 124 s each on 16 vCPUs (AMD EPYC, Intel Xeon).", "searches for saddles and their ends with a learned potential, and not DFT (76 atoms): 17 s on one shared H100.", "rev-vdW-DF2 force constants of an adsorbate by finite differences in our DFT code, 2 runs (76 atoms): 411 to 794 s each on 16 vCPUs (AMD EPYC)."]}